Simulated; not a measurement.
{"material": "amorphous Si₈₂Mg₁₈ oxide", "family": "silicate, aluminate and oxynitride glasses", "design": {"Al": 0, "Mg": 18, "Sr": 0, "La": 0, "Y": 0, "Sc": 0, "Ta": 0, "Ti": 0, "nitrogen": 0}, "nominal_atomic_percent": {"Si": 29.08, "Mg": 6.38, "O": 64.54}, "method": "A learned potential (a NEP fitted to r²SCAN) cooled 16 melts of about 400 atoms from 4092 K at 7 K/ps in LAMMPS. Anions were kept from pairing in the melts, and any percentage of N in the name is of the anions. The densities and neighbours are the potential's, at 300 K, over the 16 that stayed amorphous. The mean coordination counts the anions around a cation, which lie within 2.7 Å of Mg and 2.1 Å of Si. The neighbours are counted in the same way. The rest are means over small cells, which the potential quenched faster. r²SCAN in the DFT code relaxed the atoms without spin, in a cell whose volume the potential had set, and HSE06 was run on the result. A gap lies between a cell's highest filled and lowest empty levels at Γ, so tail and defect states count. The formation energy is from the elements' crystals and O₂ and N₂ molecules, with no correction. The quench is many orders of magnitude faster than any real melt's, and the glass has no hydrogen or pores, so a deposited film may be denser or lighter. This composition may crystallise or unmix when it is really melted.", "check_against_measurements": {"summary": "This method's density was compared with 56 measurements on bulk silicate, aluminate and oxynitride glasses, of which 23 were new after the potential's last refit. It was 4% low on average and 11% low at worst, in the only glass with Ta, and a change between two glasses was off by 3.7% (root mean square). Only one glass had Ti, and every one with nitrogen also had Mg, Sr, Sc, Y or La. The number density is the same quantity over the known mean mass, so it has the same errors. No deposited film was compared, and nor was any gap, formation energy or coordination number.", "properties": {"density": {"bar": "met", "least_change_taken_as_resolved": "8%"}, "number density": {"bar": "met", "least_change_taken_as_resolved": "8%"}}}, "density_g_per_cm3": {"mean": 2.264, "standard_error": 0.008}, "atoms_per_nm3": {"mean": 68.034, "standard_error": 0.252}, "mean_coordination": {"mean": 4.079, "standard_error": 0.005}, "formation_energy_ev_per_atom": {"mean": -2.902, "standard_error": 0.006}, "r2scan_gap_ev": {"mean": 4.65, "standard_error": 0.124}, "hse06_gap_ev": {"mean": 5.738, "standard_error": 0.124}, "each_glass_density_g_per_cm3": [2.289, 2.237, 2.27, 2.318, 2.268, 2.202, 2.267, 2.303, 2.232, 2.313, 2.253, 2.222, 2.28, 2.229, 2.265, 2.284], "neighbours": {"Mg": {"O": {"number": 4.436, "distance_angstrom": 2.068}}, "Si": {"O": {"number": 4.001, "distance_angstrom": 1.626}}}, "small_cells": {"asked": 6, "relaxed": 6, "with_hse06": 6, "whose_relaxation_ended_early": 0, "with_crystalline_order": 0}, "run_times": ["a learned potential's quench at 7 K/ps in LAMMPS, 4 melts to a run, 4 runs (398 to 401 atoms): 4,065 to 4,146 s each on 4 vCPUs (AMD EPYC).", "a learned potential's quench of 6 small cells in LAMMPS (79 atoms): 232 s on 4 vCPUs (AMD EPYC).", "r²SCAN relaxation, 6 runs (79 atoms): 32 to 89 s each on 16 vCPUs (Intel Xeon).", "r²SCAN single point, 6 runs (79 atoms): 9 to 13 s each on 16 vCPUs (Intel Xeon).", "HSE06 single point, 6 runs (79 atoms): 25 to 46 s each on 16 vCPUs (Intel Xeon)."]}